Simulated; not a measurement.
{"formula": "C10H12O8", "space_group": "P-1", "property": "band gap", "method": {"name": "HSE06, without phonons or spin–orbit coupling, but for the values that name the coupling", "program": "dft", "known_error": "In our tests on crystals of molecules or rare-gas atoms, HSE06's gap was 2 to 4.6 eV narrower than our G₀W₀'s and 3.8 narrower than one measured band gap, though 0.3 above one edge of absorption."}, "notes": ["Coordinates of k are in the reciprocal axes of the conventional cell."], "structure": {"cell": {"a": 4.859, "b": 7.148, "c": 8.566, "alpha": 107.21, "beta": 101.41, "gamma": 92.15}, "sites": [["C", "2i", 0.0745, 0.2875, 0.3159], ["C", "2i", 0.0752, 0.4224, 0.4875], ["C", "2i", 0.2372, 0.3691, 0.6322], ["C", "2i", 0.2784, 0.2246, 0.0825], ["C", "2i", 0.4085, 0.8195, 0.2876], ["H", "2i", 0.0899, 0.2465, -0.0003], ["H", "2i", 0.2806, 0.0695, 0.0721], ["H", "2i", 0.2512, 0.9004, 0.3454], ["H", "2i", 0.3102, 0.6881, 0.186], ["H", "2i", 0.4667, 0.2819, 0.0551], ["H", "2i", 0.4638, 0.086, 0.7558], ["O", "2i", 0.0926, 0.8579, 0.7497], ["O", "2i", 0.2117, 0.4368, 0.7753], ["O", "2i", 0.2805, 0.3406, 0.2527], ["O", "2i", 0.4131, 0.2373, 0.5815]], "relaxed_in": "r²SCAN+rVV10", "starting_structure": "a measured one from the Crystallography Open Database"}, "values": {"band_gap_eV": 4.55, "gap_type": "direct", "valence_top_at": "zone-boundary point k = (0, 0.5, −0.5)", "conduction_bottom_at": "zone-boundary point k = (0, 0.5, −0.5)", "least_direct_gap_eV": 4.55, "band_gap_with_spin_orbit_eV": 4.55}, "ground_state": {"method": "r²SCAN+rVV10", "program": "dft", "energy_above_hull_meV_per_atom": 253, "band_gap_eV": 3.29, "magnetic_order": "none"}, "notes_on_the_results": {"notes": ["Spin–orbit coupling doesn't change the gap in r²SCAN on this structure, and so is taken not to change HSE06's.", "The remaining notes are on the crystal's structure and ground state.", "Its volume ends 5% smaller than in the measured structure from which it began. The calculation leaves out thermal and zero-point expansion.", "Another structure of this formula, a measured one (COD 2007015) in space group P-1 too, made of separate C₅H₆O₄ molecules, lies 80 meV per atom below the crystal."]}, "run_times": {"this_property": ["HSE06 single point with band energies (30 atoms, 24 k-points, bands at 5 k-points): 15 s on 16 vCPUs (AMD EPYC).", "r²SCAN single point, 2 runs (30 atoms): 6 s (45 k-points) and 12 s (160 k-points) on 16 vCPUs (AMD EPYC).", "r²SCAN single point with band energies, 3 runs (30 atoms, 45 k-points): from 7 s (bands at 30 k-points) to 9 s (bands at 39 k-points) on 16 vCPUs (AMD EPYC), summing to 25 s.", "r²SCAN+SOC single point with band energies (30 atoms, 45 k-points, with a search for the band edges over many further k-points): 21 s on 16 vCPUs (AMD EPYC).", "Together these used 21 vCPU-minutes.", "Of these, the runs added for a study of the band edges with spin–orbit coupling (methods run: r²SCAN, r²SCAN+SOC) used 17 vCPU-minutes.", "A calculation may also rest on runs that weren't added for it."]}}